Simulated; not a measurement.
{"formula": "CaScS2F", "space_group": "P4/nmm", "property": "surface energy and band edges", "of": {"face": "(0 0 1)", "termination": "S, with Sc at 0.38 Å beneath it as cut"}, "method": {"name": "r²SCAN on a slab, with HSE06 for the band edges that are marked so", "program": "dft", "known_error": "In our tests on ten faces, ionisation energies were on average 0.4 eV off in HSE06 and 0.8 in r²SCAN, and up to 1.1 and 1.7 too low (MgO), and seven faces' affinities 0.3 and 0.4 eV off on average, and up to 0.9 and 1.2; the surface energy is untested."}, "notes": ["The cut breaks 14.2 Sc–S (2.76 Å) bonds per nm², for the two new faces together.", "The slab is bare and stoichiometric. A learned potential (PET-OMat) chose its cut and starting positions, from which r²SCAN relaxed it, with its middle held. A reconstruction may have been missed."], "caution": "The crystal's structure or ground state is in some doubt; see the notes after the results.", "values": {"surface_energy_J_per_m2": 0.52, "ionisation_energy_eV": 5.54, "electron_affinity_eV": 5.05, "ionisation_energy_hse06_eV": 5.79, "electron_affinity_hse06_eV": 4.76, "gap_at_face_eV": 0.49, "tensile_surface_stress_averaged_over_directions_N_per_m": 2.4, "outer_atoms_move_out_from_slab_middle_A": {"S": 0.09}}, "structure": {"origin_choice": 2, "cell": {"a": 3.747, "c": 13.193}, "sites": [["Ca", "2c", 0.25, 0.25, 0.1031], ["Sc", "2c", 0.25, 0.25, 0.6191], ["S", "2c", 0.25, 0.25, 0.4098], ["S", "2c", 0.25, 0.25, 0.7957], ["F", "2a", 0.75, 0.25, 0]], "relaxed_in": "r²SCAN", "starting_structure": "a calculated one from the Alexandria database", "slab": {"atoms": 20, "thickness_A": 26.4, "surface_cell": {"a": 3.75, "b": 3.75, "gamma": 90.0}}}, "ground_state": {"method": "r²SCAN", "program": "dft", "energy_above_hull_meV_per_atom": 70, "magnetic_order": "none"}, "notes_on_the_results": {"notes": ["The remaining notes are on the crystal's structure and ground state.", "In r²SCAN, a gap as narrow as this crystal's is often half the real one, or less."]}, "run_times": {"this_property": ["The learned potential PET-OMat, first guess at the structure, which DFT may not use (10 atoms): 8 s on 4 vCPUs (Intel Xeon).", "The learned potential PET-OMat, screening and relaxations of candidate slabs, 3 runs (at most 128 atoms): from 20 s (1 face) to 4.3 min (13 faces) on 16 vCPUs, summing to 5.4 min.", "r²SCAN relaxation in a fixed cell, 5 runs (cell with vacuum): from 8 s (20 atoms, 36 k-points, 2 steps) to 61 s (60 atoms, 10 k-points, 5 steps) on 16 vCPUs (Intel Xeon), summing to 3.7 min.", "r²SCAN relaxation in a fixed cell (10 atoms, 36 k-points, cell with vacuum, 4 steps): 26 s on 4 vCPUs (Intel Xeon).", "r²SCAN single point, 5 runs (cell with vacuum): from 12 s (40 atoms, 8 k-points) to 85 s (60 atoms, 18 k-points) on 16 vCPUs, summing to 3.4 min.", "r²SCAN single point, 7 runs: from 6 s (10 atoms, 25 k-points, cell with vacuum) to 38 s (30 atoms, 10 k-points, cell with vacuum) on 4 vCPUs (Intel Xeon), summing to 2.5 min.", "r²SCAN single point with band energies, 3 runs (cell with vacuum): from 7 s (20 atoms, 64 k-points, bands at 23 k-points) to 91 s (60 atoms, 18 k-points, bands at 18 k-points) on 16 vCPUs, summing to 2.2 min.", "r²SCAN single point with band energies, 2 runs (10 atoms, bands at 1 k-point): 11 s (98 k-points) and 19 s (128 k-points) on 4 vCPUs (Intel Xeon).", "HSE06 single point, 4 runs: from 8 s (10 atoms, 98 k-points) to 87 s (40 atoms, 8 k-points, cell with vacuum) on 16 vCPUs, summing to 3.1 min.", "Together these used 5.0 vCPU-hours.", "These runs were for 3 cuts of its faces together."]}}